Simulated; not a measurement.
{"formula": "Pd8In2Sb", "space_group": "C2/m", "property": "relaxed structure and formation energy", "method": {"name": "r²SCAN", "program": "dft", "known_error": "On alloys and other crystals with few anions or none in our tests, it missed measured formation enthalpies by 0.05 eV per atom and volumes by 1.5% on average. Its competing phases and elements may have used any of our builds. Put on one zero, their energies agreed within 0.13 meV per atom in nine of ten, but about one magnetic run in fifty ended in another state."}, "notes": ["A learned potential took the relaxation's first steps, and DFT finished it. No distortion of lower symmetry was looked for, except any that an order of spins or orbitals brings, so the crystal may be unstable against one.", "The values with spin–orbit coupling rest on a further run, with no atom moved. All the others leave it out.", "The hull is built from a list of measured and predicted phases of these elements, in the same method. Most of those were relaxed by a learned potential and then loosely by DFT, which in a few left the potential's cell as it was.", "In our tests the cohesive energies of 22 transition metals missed by 0.4 eV per atom on average, and a compound carries its elements' errors in proportion.", "The states at the Fermi level are averaged over about 0.1 eV.", "A label such as Pd1 counts that element's sites, in the structure's order.", "The formation energy is relative to fcc Pd (ferromagnetic in r²SCAN, unlike the real metal; the moments lower that metal by about 10 meV per Pd atom), tetragonal In and rhombohedral Sb.", "Our list of phases has no other structure of this formula, so none was compared."], "values": {"formation_energy_eV_per_atom": -0.451, "energy_above_hull_meV_per_atom": 58, "cohesive_energy_eV_per_atom": 4.1, "band_gap_eV": 0.0, "states_at_fermi_level_per_eV_per_atom": 0.42, "unenhanced_sommerfeld_coefficient_mJ_per_K2_per_mol_of_atoms": 0.98, "density_g_per_cm3": 11.1, "volume_Å3_per_atom": 16.36, "magnetic_order": "none", "formation_energy_with_spin_orbit_eV_per_atom": -0.446, "band_gap_with_spin_orbit_eV": 0.0, "states_at_fermi_level_with_spin_orbit_per_eV_per_atom": 0.42, "dimensions_of_bonding": 3, "is_polar": false, "nearest_neighbours_Å": {"Pd–Sb": 2.64, "Pd–In": 2.68}, "neighbours": {"Pd1": "1 Sb at 2.75 Å, 8 Pd (1 at 2.80, 5 at 2.85 and 2 at 2.99 Å) and 3 In (2 at 2.84 and 1 at 3.05 Å) [cuboctahedron]", "Pd2": "1 Sb at 2.64 Å, 3 In (1 at 2.70 and 2 at 2.78 Å) and 8 Pd at 2.78 to 3.07 Å [cuboctahedron]", "Pd3": "3 In (1 at 2.68 and 2 at 2.82 Å), 7 Pd at 2.78 to 2.96 Å and 2 Sb at 3.11 Å [cuboctahedron]", "Pd4": "1 In at 2.74 Å, 2 Sb at 2.74 Å and 9 Pd at 2.82 to 2.99 Å [cuboctahedron]", "In": "10 Pd at 2.68 to 3.05 Å and 2 In at 3.23 Å", "Sb": "12 Pd (8 at 2.64 to 2.75 and 4 at 3.11 Å) [cuboctahedron]"}, "lowest_mixture_of_other_formulas": [{"formula": "Pd5InSb", "space_group": "P4/mmm", "share_of_atoms": 0.636, "formation_energy_eV_per_atom": -0.512, "structure_is_by_analogy": true}, {"formula": "Pd3In", "space_group": "I4/mmm", "share_of_atoms": 0.364, "formation_energy_eV_per_atom": -0.503, "structure_is_from": "the Materials Project"}], "energy_above_that_mixture_meV_per_atom": 58}, "structure": {"cell": {"a": 14.427, "b": 4.214, "c": 6.096, "beta": 103.83}, "sites": [["Pd", "4i", 0.0919, 0, 0.4515], ["Pd", "4i", 0.1718, 0, 0.9183], ["Pd", "4i", 0.3449, 0, 0.7918], ["Pd", "4i", 0.4655, 0, 0.2579], ["In", "4i", 0.2871, 0, 0.3392], ["Sb", "2a", 0, 0, 0]], "relaxed_in": "r²SCAN", "before_relaxation": {"source": "a calculated one from the Alexandria database", "space_group": "C2/m", "cell": {"a": 14.567, "b": 4.256, "c": 6.137, "beta": 103.39}, "sites": [["Pd", "4i", 0.0917, 0, 0.4515], ["Pd", "4i", 0.1715, 0, 0.9197], ["Pd", "4i", 0.345, 0, 0.7911], ["Pd", "4i", 0.4657, 0, 0.2563], ["In", "4i", 0.2872, 0, 0.3384], ["Sb", "2a", 0, 0, 0]]}}, "notes_on_the_results": {"notes": ["No lower state came from starting with parallel spins."]}, "run_times": {"relaxation_and_ground_state": ["The learned potential PET-MAD, first guess at the structure, which DFT may not use (11 atoms): 15 s on 4 vCPUs (AMD EPYC).", "r²SCAN single point, 2 runs (11 atoms): 20 s (200 k-points, light settings) and 25 s (64 k-points, spin-polarised) on 4 vCPUs (Intel Xeon).", "r²SCAN single point, 3 runs (11 atoms): from 9 s to 27 s (both of those: 200 k-points, spin-polarised, light settings) on 16 vCPUs, summing to 58 s.", "r²SCAN relaxation, 2 runs (11 atoms): 9 s (225 k-points, 5 steps) and 17 s (540 k-points, 4 steps) on 16 vCPUs (AMD EPYC).", "r²SCAN single point with band energies (11 atoms, 280 k-points, bands at 348 k-points): 46 s on 16 vCPUs (Intel Xeon).", "r²SCAN single point with density of states (11 atoms, 135 k-points, 1,080-point k-mesh for the density of states): 25 s on 16 vCPUs (Intel Xeon).", "r²SCAN+SOC single point with density of states (11 atoms, 135 k-points, 1,080-point k-mesh for the density of states): 2.5 min on 16 vCPUs (Intel Xeon).", "Together these used 85 vCPU-minutes."]}}